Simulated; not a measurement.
{"formula": "AgMnScCl6", "space_group": "P-31c", "property": "refractive index and optical absorption", "method": {"name": "r²SCAN+U by independent particles, moved to HSE06's gap, without excitons, local fields, phonons or spin–orbit coupling", "program": "dft", "known_error": "We have no test on magnets, and in our tests on 54 other crystals with direct gaps over 1.2 eV, it missed the refractive index measured below the gap by 3% on average."}, "notes": ["In a magnet one shift for all transitions is crude, and those within an ion's own shell, which colour many such crystals, are missing.", "The onsets share the error of HSE06's gap. We have no test on such salts of divalent manganese, and in our tests on ten ionic halides without moments, to which it gave 4 to 6 eV, HSE06 was 1.1 to 2.6 eV narrower than the measured band gap.", "Coordinates of k are in the reciprocal axes of the conventional cell.", "The remaining notes are on the crystal's structure and ground state.", "In our tests on five chlorides and bromides, the gap in r²SCAN with a U was up to 1.5 eV too narrow.", "r²SCAN+U can choose the wrong magnetic order, or give one to a crystal that really has none."], "structure": {"cell": {"a": 6.434, "c": 11.98}, "sites": [["Ag", "2b", 0, 0, 0], ["Mn", "2c", "1/3", "2/3", 0.25], ["Sc", "2d", "2/3", "1/3", 0.25], ["Cl", "12i", 0.0055, 0.3567, 0.6316]], "relaxed_in": "r²SCAN+U (U = 1.7 eV on Mn)", "starting_structure": "a calculated one from the Alexandria database"}, "values": {"refractive_index_at_long_wavelengths": 1.87, "electronic_permittivity": 3.51, "refractive_index_at_589_nm": 1.92, "refractive_index_at_589_nm_by_polarisation": {"across c": 1.92, "along c": 1.91}, "birefringence_at_long_wavelengths": 0.014, "birefringence_at_589_nm": 0.013, "abbe_number": 27, "onset_of_direct_absorption_at_1_per_μm_eV": 4.29, "onset_above_band_gap_eV": 0.18, "onset_of_direct_absorption_at_10_per_μm_eV": 4.49, "direct_absorption_at_589_nm_per_μm": 0, "efficiency_of_an_ideal_solar_cell_0.5_μm_thick_by_direct_absorption_percent": 0.0}, "ground_state": {"method": "r²SCAN+U", "program": "dft", "energy_above_hull_meV_per_atom": 3, "magnetic_order": "antiferromagnetic"}, "notes_on_the_results": {"notes": ["Every transition is moved up by 1.13 eV, which makes the least direct gap 4.11 eV, as in HSE06. That is also its band gap, to within 0.02 eV.", "The transition across r²SCAN+U's least direct gap, at a point near k = (0.33, 0.33, 0.37), is forbidden or nearly so: its Kane energy 2|p|²/m is under 0.01 eV. The first transition at that point whose mean Kane energy is 1 eV or more lies 2.31 eV higher.", "The polarisations' onsets lie close together: their spread, from where one reaches 1 per μm to where all do, is 0.04 eV.", "Up to 11 eV, the mean ε₂, smoothed by 0.1 eV, has peaks of 1.5 at 4.6 eV, 3.4 at 6.3 eV and 3.3 at 8.8 eV."]}, "run_times": {"this_property": ["HSE06 single point with band energies (18 atoms, 32 k-points, bands at 3 k-points, spin-polarised): 1.9 min on 16 vCPUs (Intel Xeon).", "r²SCAN+U single point with independent-particle optics (18 atoms, 144 k-points, 186 bands, k·p interpolation between the k-points, spin-polarised): 2.0 min on 16 vCPUs (Intel Xeon).", "r²SCAN+U single point with independent-particle optics (18 atoms, 144 k-points, 1 k-point for the optics, 56 empty bands, spin-polarised): 74 s on 16 vCPUs (Intel Xeon).", "Together these used 82 vCPU-minutes."]}}